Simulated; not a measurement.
{"formula": "La3SbSe2", "space_group": "Immm", "property": "optical response and colour of a metal", "method": {"name": "r²SCAN+rVV10", "program": "dft", "known_error": "In our tests on 21 metals, its reflectance near 633 nm missed the measured one by 4 percentage points in the median, but by 19 to 28 in copper, TiN and AuAl₂, and in an earlier test by 38 in VN."}, "notes": ["The spectrum is that of independent particles, without local fields or spin–orbit coupling. The free electrons' damping isn't calculated, but taken as 0.1 eV. The transitions between bands are smeared by 0.1 eV, and their lifetimes, which would smooth peaks and dips, are left out.", "A reflectance is a flat surface's at normal incidence, and the colour is that of its mirror reflection in daylight. They and ε are means over polarisations. The film is free-standing and has that mean ε, and the sunlight is AM1.5G. The sphere is far smaller than the wavelength, and a value for a range is a mean over photon energy.", "r²SCAN+rVV10 misplaces the f levels of La, so the transitions from or to them are unreliable.", "The lowest plasmon is taken as the first energy at which ε₁ rises through zero with an ε₂ under 2, or under 5 if that zero is sharp. The strongest peak of energy loss can lie far higher."], "structure": {"cell": {"a": 4.418, "b": 6.254, "c": 13.18}, "sites": [["La", "2a", 0, 0, 0], ["La", "4i", 0, 0, 0.3269], ["Sb", "2d", 0.5, 0, 0.5], ["Se", "4j", 0.5, 0, 0.1645]], "relaxed_in": "r²SCAN+rVV10", "starting_structure": "a calculated one from the Alexandria database"}, "values": {"unscreened_plasma_energy_of_free_electrons_eV": 4.38, "least_unscreened_plasma_energy_over_polarisations_eV": 4.17, "polarisation_of_plasmon_and_onset": "none, as they are those of the mean ε", "lowest_plasmon_eV": 1.51, "interband_onset_eV": null, "width_of_clear_window_above_plasmon_eV": 0.0, "reflectance_percent": {"450 nm": 25, "550 nm": 25, "633 nm": 21, "650 nm": 19}, "permittivity_at_633_nm": {"ε1": 5.0, "ε2": 3.7}, "interband_ε2": {"0.5 eV": 6.9, "0.75 eV": 2.0, "1 eV": 1.2, "1.25 eV": 0.96, "1.5 eV": 1.3, "2 eV": 3.7, "3 eV": 5.5, "5 eV": 6.9}, "colour_CIELAB": {"L*": 56, "a*": -4, "b*": -1, "C*": 4}, "sunlight_absorbed_by_an_opaque_piece_percent": 58, "daylight_through_a_10_nm_film_percent": 60, "width_of_hyperbolic_range_eV": 0.0, "absorption_of_a_small_sphere_in_water_um2_per_um3": {"400 to 700 nm": 13, "700 to 1350 nm": 22}, "mean_interband_ε2_from_800_to_2500_nm": 1.9}, "ground_state": {"method": "r²SCAN+rVV10", "program": "dft", "energy_above_hull_meV_per_atom": 8, "magnetic_order": "none"}, "notes_on_the_results": {"notes": ["The free electrons' plasma energy is 4.38 eV (4.4 along a, 4.5 along b and 4.2 along c). With the transitions between bands, the lowest plasmon lies at 1.51 eV, where the mean ε₁ rises through zero and ε₂, with the free electrons' part, is 1.9. By axis, the lowest plasmons are: 1.51 eV along a, 1.49 eV along b and 1.53 eV along c.", "Up to 8 eV, the mean ε₂ of the transitions between bands has a local peak of 9.4 at 5.6 eV. It is already over 1 at 0.3 eV, the lowest energy that is looked at, so no onset is given. It is over 1 at the plasmon, so no clear window, in which it would stay under 1, opens there.", "At 633 nm, depending on the polarisation, it reflects 23% along a, 21% along b and 18% along c, a contrast of 5 points.", "Between 0.5 and 5 eV, a small sphere of it in water absorbs with its most prominent peak at 1.32 eV, where its cross-section for each volume is 77 μm² per μm³ and ε is −3.6 + 1.5i for the polarisation that absorbs most. The sphere's plasmon needs ε₁ near −3.5 and a small ε₂.", "From 5.88 eV to 6.54 eV, ε₁ is negative for one polarisation and positive for another, and that is the widest of several such stretches. But to count as hyperbolic it has to be larger in size than ε₂ in both, and no such range is 0.05 eV wide. Within that stretch it comes nearest at 6.36 eV, where ε is 0.49 + 7.0i along a, −0.49 + 6.9i along b and −0.26 + 7.3i along c."]}, "run_times": {"this_property": ["r²SCAN+rVV10 single point with independent-particle optics (6 atoms, 320 k-points, 160-point k-mesh for the optics, 128 bands, k·p interpolation between the k-points): 2.0 min on 4 vCPUs (AMD EPYC)."]}}